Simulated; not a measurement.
{"formula": "RbErS2", "space_group": "R-3m", "property": "refractive index and optical absorption", "method": {"name": "r²SCAN+rVV10 by independent particles, moved to HSE06's gap, without excitons, local fields, phonons or spin–orbit coupling", "program": "our DFT code"}, "notes": ["The 4f electrons of Er are held in the core, so every transition from or to them is missing, and the real crystal can absorb light below these onsets.", "The onsets share the error of HSE06's gap. In our tests on six semiconductors with 4f electrons in the core, HSE06's gap was narrower than the measured one, mostly an edge of absorption, by 0.35 eV on average and by up to 0.6.", "Coordinates of k are in the reciprocal axes of the conventional cell.", "The remaining notes are on the crystal's structure and ground state.", "Er is calculated as trivalent, with its 4f electrons held in the core, so their moment and levels are left out. Its PAW file is pslibrary's, regenerated with an added f projector that was set by agreement with VASP.", "The gap in r²SCAN+rVV10 is usually too narrow, but the 4f levels that are left out, above all Pr's and Tb's, can really lie inside a wide gap, and make the real one narrower still."], "values": {"refractive_index_at_long_wavelengths": 2.14, "electronic_permittivity": 4.59, "refractive_index_at_589_nm": 2.23, "refractive_index_at_589_nm_by_polarisation": {"across c": 2.26, "along c": 2.17}, "birefringence_at_long_wavelengths": 0.078, "birefringence_at_589_nm": 0.098, "abbe_number": 17, "onset_of_direct_absorption_at_1_per_μm_eV": 4.03, "onset_above_band_gap_eV": 0.8, "onset_of_direct_absorption_at_10_per_μm_eV": 4.07, "direct_absorption_at_589_nm_per_μm": 0, "efficiency_of_an_ideal_solar_cell_0.5_μm_thick_by_direct_absorption_percent": 0.0}, "structure": {"cell": {"a": 3.998, "c": 22.811}, "sites": [["Rb", "3a", 0, 0, 0], ["Er", "3b", 0, 0, 0.5], ["S", "6c", 0, 0, 0.2307]], "relaxed_in": "r²SCAN+rVV10", "starting_structure": "a measured one from the Crystallography Open Database"}, "ground_state": {"method": "r²SCAN+rVV10", "program": "our DFT code", "energy_above_hull_meV_per_atom": 0, "magnetic_order_without_4f_moments": "none"}, "notes_on_the_results": {"notes": ["Every transition is moved up by 0.66 eV, which makes the least direct gap 4.03 eV, as in HSE06. The band gap in HSE06 is 3.22 eV, and without phonons nothing is absorbed between the two.", "The transition across r²SCAN+rVV10's least direct gap, at the zone-boundary point k = (0, 0.5, 1), is allowed: its Kane energy 2|p|²/m is 3.69 eV, as a mean over polarisations (3.9 across c and 3.2 along c). That is summed over the 2 transitions within about 0.03 eV of the lowest.", "Up to 11 eV, the mean ε₂, smoothed, has peaks of 6.8 at 4.8 eV, 7.1 at 7.3 eV and 7.2 at 8.1 eV."], "on_the_method": {"known_error": "We have no test with 4f electrons held in the core, and in our tests on 54 other crystals with direct gaps over 1.2 eV, it missed the refractive index measured below the gap by 3% on average."}}, "run_times": {"this_property": ["Our DFT code, HSE06 single point with band energies (4 atoms, 100 k-points, bands at 2 k-points): 51 s on 16 vCPUs (AMD EPYC).", "Our DFT code, r²SCAN+rVV10 single point with independent-particle optics, 2 runs (4 atoms, 196 k-points): 10 s (1 k-point for the optics, 15 empty bands) and 40 s (25 empty bands) on 4 vCPUs (AMD EPYC).", "Together these used 17 vCPU-minutes."]}}